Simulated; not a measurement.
{"formula": "HfSn", "space_group": "P2_13", "property": "band gap", "method": {"name": "HSE06, without phonons or spin–orbit coupling", "program": "dft", "known_error": "In our tests HSE06 closed several narrow gaps, of up to 0.3 eV, and an optical one of 0.75 eV. A zero can also be false where the real crystal has a lower symmetry."}, "structure": {"cell": {"a": 5.643}, "sites": [["Hf", "4a", 0.107, 0.107, 0.107], ["Sn", "4a", 0.4066, 0.4066, 0.4066]], "relaxed_in": "r²SCAN", "starting_structure": "a measured one from the Crystallography Open Database"}, "values": {"band_gap_eV": 0.0, "band_gap_with_spin_orbit_eV": null}, "ground_state": {"method": "r²SCAN", "program": "dft", "energy_above_hull_meV_per_atom": 98, "band_gap_eV": 0.0, "band_gap_with_spin_orbit_eV": 0.0, "magnetic_order": "none"}, "notes_on_the_results": {"notes": ["HSE06 with spin–orbit coupling wasn't run, since so plain a metal would have no gap with it either."]}, "run_times": {"this_property": ["HSE06 single point with band energies (8 atoms, 5×5×5 k-mesh, bands at 6 k-points): 2.4 min on 16 vCPUs (AMD EPYC)."]}}